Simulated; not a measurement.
{"formula": "C15H15N3O5Zn", "space_group": "P-1", "property": "relaxed structure and formation energy", "method": {"name": "r²SCAN+rVV10", "program": "dft", "known_error": "On molecular and organic crystals with hydrogen in our tests, none with a Hubbard U, it put 14 formation energies 0.1 eV per atom below their measured enthalpies, and made volumes 5% too small, on average. Its competing phases and elements may have used any of our builds. Put on one zero, their energies agreed within 0.13 meV per atom in nine of ten, but about one magnetic run in fifty ended in another state."}, "notes": ["The hull is built from a list of measured and predicted phases of these elements, in the same method. Most of those were relaxed by a learned potential and then loosely by DFT, which in a few left the potential's cell as it was.", "The formation energy leaves out zero-point energy, which matters with so much hydrogen, and in our tests those of compounds rich in N–H bonds lay 0.06 to 0.19 eV per atom below their measured enthalpies.", "An organic compound can lie far above the hull and still keep, since its bonds change only over high barriers.", "The groups are judged by their atoms' distances, and leave out bonds to metals.", "A label such as N1 counts that element's sites, in the structure's order.", "The formation energy is relative to N₂ molecules, H₂ molecules, hcp Zn, graphite and O₂ molecules.", "Our list of phases has no other structure of this formula, so none was compared.", "The gap in r²SCAN+rVV10 is typically 20 to 30% too narrow, by our tests."], "caution": "Some of these results are doubtful; see the notes after them.", "values": {"formation_energy_eV_per_atom": -0.343, "energy_above_hull_meV_per_atom": 171, "cohesive_energy_eV_per_atom": 4.98, "band_gap_eV": 3.09, "gap_is_direct": false, "least_direct_gap_eV": 3.12, "density_g_per_cm3": 1.77, "volume_Å3_per_atom": 9.19, "magnetic_order": "none", "covalent_groups_of_non_metals_per_formula_unit": {"C11H9N3O": 1, "C2H3O2": 2}, "dimensions_of_bonding": 1, "is_polar": false, "nearest_neighbours_Å": {"N–H": 1.02, "H–C": 1.08, "C–O": 1.23, "N–C": 1.33, "C–C": 1.38, "Zn–O": 1.98}, "neighbours": {"N1 and N2": "2 C at 1.33 to 1.34 Å (119° apart) and 1 Zn at 2.14 to 2.20 Å", "N3": "1 H at 1.02 Å and 2 C at 1.37 and 1.40 Å (C–N–C 127°)", "H1, H2, H3, H4, H5, H6, H7, H8, H9, H10, H12, H13, H14 and H15": "1 C at 1.08 to 1.10 Å", "H11": "1 N at 1.02 Å, facing 1 O at 1.87 Å (N–H···O 166°)", "Zn": "3 O (1 at 1.98, 1 at 2.01 and 1 at 2.02 Å) and 2 N at 2.14 and 2.20 Å [distorted ZnO₃N₂ trigonal bipyramid]", "C1, C3, C4 and C12": "1 H at 1.08 Å, 1 N at 1.33 to 1.34 Å and 1 C at 1.38 to 1.40 Å (N–C–C 122 to 123°)", "C2, C5, C7 and C14": "1 H at 1.08 Å and 2 C at 1.38 to 1.40 Å (C–C–C 118 to 120°)", "C6": "3 C (2 at 1.39 and 1 at 1.50 Å)", "C8 and C9": "2 O at 1.25 to 1.28 Å (124 to 125° apart) and 1 C at 1.50 to 1.51 Å", "C10 and C13": "3 H at 1.09 to 1.10 Å and 1 C at 1.50 to 1.51 Å", "C11": "1 O at 1.23 Å, 1 N at 1.37 Å and 1 C at 1.50 Å", "C15": "1 N at 1.40 Å and 2 C at 1.40 Å", "O1, O2 and O3": "1 C at 1.26 to 1.28 Å and 1 Zn at 1.98 to 2.02 Å (C–O–Zn 114 to 146°)", "O4 and O5": "1 C at 1.23 to 1.25 Å"}, "shortest_distances_of_other_pairs_Å": {"Zn–Zn": 3.67}, "lowest_mixture_of_other_formulas": [{"formula": "C", "share_of_atoms": 0.372}, {"formula": "NH3·H2O", "space_group": "Pbca", "share_of_atoms": 0.359, "formation_energy_eV_per_atom": -0.675}, {"formula": "(NH4)2CO3·H2O", "space_group": "Pnma", "share_of_atoms": 0.218, "formation_energy_eV_per_atom": -0.855, "structure_is_from": "OQMD"}, {"formula": "ZnO", "space_group": "P6_3mc", "share_of_atoms": 0.051, "formation_energy_eV_per_atom": -1.665, "structure_is_from": "the Materials Project"}], "energy_above_that_mixture_meV_per_atom": 171}, "structure": {"cell": {"a": 7.419, "b": 8.636, "c": 11.591, "alpha": 85.49, "beta": 76.24, "gamma": 84.93}, "sites": [["N", "2i", 0.0109, 0.4918, 0.238], ["N", "2i", 0.2265, 0.7062, 0.4087], ["N", "2i", 0.4382, 0.3732, 0.867], ["H", "2i", 0.0262, 0.8142, 0.0556], ["H", "2i", 0.0451, 0.8979, 0.455], ["H", "2i", 0.1371, 0.2953, 0.7446], ["H", "2i", 0.1706, 0.2853, 0.205], ["H", "2i", 0.128, 0.952, 0.8488], ["H", "2i", 0.1545, 0.0479, 0.2634], ["H", "2i", 0.3196, 1.0198, 0.7429], ["H", "2i", 0.2643, 0.6454, 0.9249], ["H", "2i", 0.2881, 0.0704, 0.5511], ["H", "2i", 0.3601, 0.892, 0.8631], ["H", "2i", 0.4019, 0.4814, 0.8333], ["H", "2i", 0.4056, 0.1116, 0.4031], ["H", "2i", 0.4185, 0.525, 0.3482], ["H", "2i", 0.405, 0.9268, 0.1053], ["H", "2i", 0.4964, 0.169, 0.522], ["Zn", "2i", 0.1223, 0.6072, 0.5851], ["C", "2i", 0.0299, 0.3638, 0.8037], ["C", "2i", 0.0602, 0.6953, 0.0849], ["C", "2i", 0.139, 0.4006, 0.1681], ["C", "2i", 0.1541, 0.8497, 0.3847], ["C", "2i", 0.1926, 0.6005, 0.0121], ["C", "2i", 0.2308, 0.448, 0.0531], ["C", "2i", 0.2165, 0.9318, 0.2775], ["C", "2i", 0.2542, 0.307, 0.4915], ["C", "2i", 0.2679, 0.7833, 0.7266], ["C", "2i", 0.2704, 0.919, 0.8012], ["C", "2i", 0.3616, 0.3292, 0.9828], ["C", "2i", 0.3606, 0.6398, 0.3259], ["C", "2i", 0.3711, 0.1561, 0.4916], ["C", "2i", 0.3555, 0.8645, 0.1896], ["C", "2i", 0.4281, 0.7135, 0.2135], ["O", "2i", 0.1401, 0.3221, 0.4261], ["O", "2i", 0.16, 0.8036, 0.655], ["O", "2i", 0.276, 0.4084, 0.5594], ["O", "2i", 0.3657, 0.6602, 0.7375], ["O", "2i", 0.3931, 0.1999, 0.029]], "relaxed_in": "r²SCAN+rVV10", "before_relaxation": {"source": "a measured one from the Crystallography Open Database", "space_group": "P-1", "cell": {"a": 7.964, "b": 9.153, "c": 10.963, "alpha": 84.75, "beta": 79.25, "gamma": 79.58}, "sites": [["N", "2i", 0.006, 0.4855, 0.2427], ["N", "2i", 0.2402, 0.7098, 0.4007], ["N", "2i", 0.4298, 0.3729, 0.8733], ["H", "2i", 0.0345, 0.7873, 0.0741], ["H", "2i", 0.084, 0.9019, 0.4296], ["H", "2i", 0.1157, 0.3093, 0.7487], ["H", "2i", 0.1551, 0.2974, 0.1973], ["H", "2i", 0.1632, 0.9248, 0.8653], ["H", "2i", 0.1913, 0.0311, 0.2537], ["H", "2i", 0.2514, 0.9995, 0.7413], ["H", "2i", 0.2519, 0.6341, 0.9513], ["H", "2i", 0.3226, 0.0953, 0.5393], ["H", "2i", 0.3656, 0.8964, 0.8275], ["H", "2i", 0.3947, 0.4625, 0.8466], ["H", "2i", 0.4065, 0.1497, 0.4058], ["H", "2i", 0.4158, 0.5431, 0.3357], ["H", "2i", 0.4193, 0.9132, 0.1098], ["H", "2i", 0.4751, 0.1863, 0.5227], ["Zn", "2i", 0.1274, 0.6125, 0.5791], ["C", "2i", 0.0278, 0.372, 0.7963], ["C", "2i", 0.0609, 0.6866, 0.0969], ["C", "2i", 0.1296, 0.3972, 0.1711], ["C", "2i", 0.1754, 0.854, 0.3737], ["C", "2i", 0.1891, 0.5958, 0.0235], ["C", "2i", 0.2223, 0.4465, 0.0596], ["C", "2i", 0.2384, 0.9318, 0.2682], ["C", "2i", 0.2464, 0.3154, 0.5008], ["C", "2i", 0.2487, 0.7803, 0.7287], ["C", "2i", 0.258, 0.9121, 0.7968], ["C", "2i", 0.3526, 0.3298, 0.9885], ["C", "2i", 0.3699, 0.642, 0.3181], ["C", "2i", 0.374, 0.1741, 0.4913], ["C", "2i", 0.374, 0.8618, 0.182], ["C", "2i", 0.4392, 0.7125, 0.2074], ["O", "2i", 0.1103, 0.3164, 0.4625], ["O", "2i", 0.1321, 0.7985, 0.6618], ["O", "2i", 0.2861, 0.4193, 0.5506], ["O", "2i", 0.3482, 0.662, 0.7397], ["O", "2i", 0.3823, 0.2039, 0.0332]]}}, "measured": ["Measured at 298 K: a = 7.964 Å, b = 9.153 Å, c = 10.963 Å, α = 84.75°, β = 79.25° and γ = 79.58° (Kumar et al., CrystEngComm, 2007; COD 7202768). The relaxed volume is 7.0% smaller. In the measured cell, the relaxed fractional coordinates put the farthest atom 0.61 Å from its measured place."], "notes_on_the_results": {"notes": ["DFT reaches this structure both by itself and after a learned potential has taken the relaxation's first steps. No distortion of lower symmetry was looked for, except any that an order of spins or orbitals brings, so the crystal may be unstable against one.", "The crystal's relaxation moved far from the starting structure.", "Its volume ends 7% smaller and its cell's a ends 7% shorter than in the measured structure from which it began. The calculation leaves out thermal and zero-point expansion.", "The strongest bonds, judged by their lengths, form chains, and the shortest contact between those is H–O at 1.87 Å. Between atoms other than H it is N–O at 2.87 Å.", "No moments survive from a start with parallel spins.", "The band gap is indirect, from the zone-boundary point k = (0.5, 0, 0.5) to the zone-boundary point k = (0, 0.5, 0). The least direct gap lies at a point near k = (0.23, −0.39, 0.2). Here k is in the reciprocal axes of the conventional cell."]}, "run_times": {"relaxation_and_ground_state": ["The learned potential PET-MAD, first guess at the structure, which DFT may not use (78 atoms): 82 s on 4 vCPUs (AMD EPYC).", "r²SCAN+rVV10 single point, 2 runs (78 atoms, spin-polarised): 14 s (12 k-points) and 22 s (18 k-points) on 16 vCPUs (AMD EPYC).", "r²SCAN+rVV10 relaxation, 5 runs (78 atoms): from 13 s (18 k-points, 2 steps) to 47 s (12 k-points, 16 steps) on 16 vCPUs (AMD EPYC), summing to 2.4 min.", "r²SCAN+rVV10 single point with band energies, 3 runs (78 atoms, 18 k-points): from 21 s (bands at 30 k-points) to 37 s (bands at 96 k-points) on 16 vCPUs (AMD EPYC), summing to 85 s.", "Together these used 76 vCPU-minutes."]}}